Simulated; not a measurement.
{"formula": "Mn2FeI6", "space_group": "C2/m", "property": "effective masses", "method": {"name": "r²SCAN+U+rVV10 without spin–orbit coupling or phonons, as the bare bands' conductivity masses, averaged over each edge's carriers at 300 K", "program": "The DFT code and BoltzTraP2 26.3.1"}, "notes": ["The layers lie in the ab plane.", "A carrier's mass is the harmonic mean over directions.", "The distance to the next band is the least at one k-point, among the states within 0.1 eV of the edge.", "Spin–orbit coupling on its heavy atoms can change the masses markedly.", "The moments are held in their order, which a real crystal may have lost at 300 K. Another order, even of nearly the same energy, can halve or double a heavy mass.", "These masses can depend strongly on the U, and with the same U two codes differed by a quarter in one of our tests. Real carriers in such a crystal may hop as small polarons, which are left out.", "The remaining notes are on the crystal's structure and ground state.", "In our tests on five chlorides and bromides, the gap in r²SCAN with a U was up to 1.5 eV too narrow.", "With spin–orbit coupling a gap in r²SCAN+U+rVV10 is usually too narrow, so it needn't be nearer the real one than the gap without.", "r²SCAN+U+rVV10 can choose the wrong magnetic order, or give one to a crystal that really has none.", "With a U, an order of the d orbitals can distort a crystal far more than it really does."], "caution": "Some of these results are doubtful; see the notes after them.", "structure": {"cell": {"a": 7.095, "b": 12.411, "c": 6.83, "beta": 90.18}, "sites": [["Mn", "4g", 0, 0.3314, 0], ["Fe", "2a", 0, 0, 0], ["I", "4i", 0.327, 0, 0.2406], ["I", "8j", 0.1644, 0.1647, 0.7571]], "relaxed_in": "r²SCAN+U+rVV10 (U = 1.7 eV on Mn and 2.5 eV on Fe)", "starting_structure": "a calculated one from the Alexandria database"}, "values": {"electron_mass_mₑ": 9.2, "electron_masses_by_direction_mₑ": {"at 17° from [10−1]": 5.6, "along b": 8.2, "at 14° from [101]": 38}, "electron_mass_within_layers_mₑ": 11, "electron_density_of_states_mass_mₑ": 7.5, "effective_density_of_conduction_states_at_300_K_per_cm3": 5.2e+20, "distance_to_the_next_conduction_band_of_its_spin_eV": 0.11, "hole_mass_mₑ": 1.9, "hole_masses_by_direction_mₑ": {"along b": 0.98, "at 7° from [10−1]": 2.4, "at 9° from [101]": 5.6}, "hole_mass_within_layers_mₑ": 1.5, "hole_density_of_states_mass_mₑ": 3.9, "effective_density_of_valence_states_at_300_K_per_cm3": 2e+20, "distance_to_the_next_valence_band_of_its_spin_eV": 0.01}, "ground_state": {"method": "r²SCAN+U+rVV10", "program": "dft", "energy_above_hull_meV_per_atom": 1, "magnetic_order": "antiferromagnetic"}, "notes_on_the_results": {"notes": ["HSE06 puts a band edge in another valley, so the masses may differ from these.", "The magnetic cell is twice as large as the crystal's primitive cell. That folds the bands, so the next band can be the same one, brought from another wavevector.", "The remaining notes are on the crystal's structure and ground state.", "The crystal's structure is within 0.1 Å of space group P-31m.", "The crystal's relaxation began in space group P-31m with 9 atoms in the primitive cell, and didn't keep that symmetry.", "The ground state's band edges weren't searched for again with spin–orbit coupling, so its gap with that may be too wide."], "on_the_method": {"known_error": "We have no test on magnets or on bands as narrow as its electrons', whose masses depend strongly on the functional and the U, and whose real carriers often hop as small polarons."}}, "run_times": {"this_property": ["r²SCAN+U+rVV10 single point with band energies, 6 runs (18 atoms, 64 k-points, spin-polarised): from 33 s (bands at 55 k-points) to 3.5 min (bands at 320 k-points) on 16 vCPUs, summing to 10 min.", "BoltzTraP2, band interpolation and Boltzmann transport (18 atoms, 16 bands, 566 irreducible k-points): 9 s on 4 vCPUs (AMD EPYC).", "Together these used 2.7 vCPU-hours."]}}